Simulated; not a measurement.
{"formula": "CaIrF6", "space_group": "R-3", "property": "quasiparticle band gap", "method": {"name": "G₀W₀ from r²SCAN, without phonons or spin–orbit coupling", "program": "VASP 6.6.1", "known_error": "We have no test on such magnets, and in our tests on 16 magnetic insulators of 3d metals, G₀W₀ from r²SCAN missed the measured gap, mostly an optical one, by 0.35 eV on average and by 1.1 at worst, and was usually too narrow. Our tests of G₀W₀ on magnets broadened the response by 0.4 eV, and not by 0.1 as here, and didn't use VASP's spectral method."}, "notes": ["The least direct gap is taken within one spin.", "Spin–orbit coupling on Ir could move the gap by tenths of an eV or more, either way.", "Excitations within a partly filled d shell can absorb light far below this gap.", "VASP gives the quasiparticle levels, in the ground state's magnetic order, and our own scripts extrapolate them in k-points and basis and interpolate them between k-points.", "Coordinates of k are in the reciprocal axes of the conventional cell.", "The remaining notes are on the crystal's structure and ground state.", "The magnetic orders were compared without spin–orbit coupling, which is strong on Ir, and can change which is lowest.", "r²SCAN can choose the wrong magnetic order, or give one to a crystal that really has none."], "caution": "Some of these results are doubtful; see the notes after them.", "values": {"band_gap_eV": 2.96, "gap_type": "indirect", "valence_top_at": "near k = (0.2, 0.1, 1)", "conduction_bottom_at": "Γ", "least_direct_gap_eV": 3.03, "least_direct_gap_at": "zone-boundary point k = (0, 0.5, 1)", "numerical_error_eV": 0.07, "band_gap_with_spin_orbit_eV": null, "band_gap_in_r²SCAN_eV": 0.47, "distance_between_the_two_spins'_valence_tops_eV": 0.32, "distance_between_the_two_spins'_conduction_bottoms_eV": 3.03, "quasiparticle_weight_at_valence_top": 0.67, "quasiparticle_weight_at_conduction_bottom": 0.65}, "structure": {"cell": {"a": 5.29, "c": 14.804}, "sites": [["Ca", "3a", 0, 0, 0], ["Ir", "3b", 0, 0, 0.5], ["F", "18f", 0.0325, 0.3752, 0.2441]], "relaxed_in": "r²SCAN", "starting_structure": "a calculated one, made by putting other elements into a structure from the Materials Project or the Crystallography Open Database and relaxing it with the learned potential PET-OMat"}, "ground_state": {"method": "r²SCAN", "program": "our DFT code", "energy_above_hull_meV_per_atom": 0, "band_gap_eV": 0.47, "band_gap_with_spin_orbit_eV": null, "magnetic_order": "ferromagnetic", "kind_of_order_is_decided_in_this_method": false}, "notes_on_the_results": {"notes": ["Both edges belong to the minority spin.", "The valence top of the minority spin lies 0.32 eV above the other spin's, and the conduction bottom of the minority spin lies 3.03 eV below the other spin's. The two bottoms lie 2.70 eV apart in r²SCAN.", "By their charge within the atoms' spheres, at the nearest k-points that were calculated, the states at the top are 66% Ir d and 26% F p, and those at the bottom 72% Ir d and 18% F p. Those at the other spin's bottom are 61% Ir d and 24% F p. In these runs r²SCAN's own gap is 0.47 eV. The electrons' permittivity ε∞, in the RPA on r²SCAN's orbitals, is 2.5 on the finest mesh, and 2.3 on the one before. The quasiparticles' weights Z are 0.67 at the top and 0.65 at the bottom.", "Convergence: meshes of 4, 8 and 25 k-points, with the screening and the empty bands cut off at 100 eV, put the two edge states 2.84 eV apart. Extrapolating the mesh changes that by 0.00 eV, and extrapolating the basis by +0.12 eV. These steps are numerical, and only their sum is G₀W₀'s gap. The basis's effect was found on a coarse mesh, with cutoffs of up to 400 eV, and carried to these states by a fit on their orbitals. The gap's numerical error is about ±0.07 eV, mostly from the basis. The error of the conduction bottoms' distance is about ±0.06 eV.", "With spin–orbit coupling and the spins along c, the gap is 3.16 eV and the two spins' conduction bottoms lie 3.21 eV apart. The shifts are those of like states in self-consistent r²SCAN+U, at the edges' k-points and others near them in energy. That run has a U of 4 eV, starts from the collinear filling of the d orbitals, and tries no other. These values with the coupling are unsure, since on Ir the coupling may be strong enough to reorder a shell or to bring another level to the gap, which such shifts would miss.", "The main G₀W₀ runs broaden the response by 0.1 eV, on 512 frequencies, and find the self-energy by VASP's spectral method, with their GW step on an unpatched build. Those for the basis's effect, of which only the differences are used, broaden it by 0.4 eV, on 128, with the same method and build. The numerical error has no term for either broadening, which can leave the gap too wide where the starting gap is narrow. Here that effect may be about as large as the error.", "The remaining notes are on the crystal's structure and ground state.", "The magnetic order is undecided, since the lowest states are too close to rank with confidence.", "The gap depends on the order: in r²SCAN and on the same k-points, another state, with opposed spins and no net moment, has a gap that is 0.09 eV wider."]}, "run_times": {"this_property": ["VASP, G₀W₀@r²SCAN quasiparticle energies with their ground state, 5 runs (8 atoms, spin-polarised): from 50 s (4 k-points, 304 bands, 100 eV screening cutoff) to 8.7 min (4 k-points, 1,168 bands, 260 eV screening cutoff) on 16 vCPUs, summing to 19 min.", "VASP, G₀W₀@r²SCAN quasiparticle energies with their ground state (8 atoms, 4 k-points, 2,208 bands, 400 eV screening cutoff, spin-polarised): 22 min on 32 vCPUs (Intel Xeon).", "VASP, r²SCAN+U band energies with and without spin–orbit coupling, including ground states in r²SCAN and r²SCAN+U (8 atoms, 4 k-points, spin-polarised): 2.6 min on 16 vCPUs (AMD EPYC).", "Together these used 18 vCPU-hours."]}}